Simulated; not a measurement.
{"formula": "Mg2Ni3Ge2", "space_group": "Pmma", "property": "optical response and colour of a metal", "method": {"name": "r²SCAN", "program": "dft", "known_error": "In our tests on 21 metals, its reflectance near 633 nm missed the measured one by 4 percentage points in the median, but by 19 to 28 in copper, TiN and AuAl₂, and in an earlier test by 38 in VN."}, "notes": ["The spectrum is that of independent particles, without local fields or spin–orbit coupling. The free electrons' damping isn't calculated, but taken as 0.1 eV. The transitions between bands are smeared by 0.1 eV, and their lifetimes, which would smooth peaks and dips, are left out.", "A reflectance is a flat surface's at normal incidence, and the colour is that of its mirror reflection in daylight. They and ε are means over polarisations. The film is free-standing and has that mean ε, and the sunlight is AM1.5G. The sphere is far smaller than the wavelength, and a value for a range is a mean over photon energy.", "The lowest plasmon is taken as the first energy at which ε₁ rises through zero with an ε₂ under 2, or under 5 if that zero is sharp. The strongest peak of energy loss can lie far higher. Over 8 eV ε₁ often grazes zero, so the plasmon can be many eV wide, and another zero could have counted. Its energy hasn't been tested against measurement."], "values": {"unscreened_plasma_energy_of_free_electrons_eV": 3.43, "least_unscreened_plasma_energy_over_polarisations_eV": 2.39, "polarisation_of_plasmon_and_onset": "along b", "lowest_plasmon_eV": 16.48, "interband_onset_eV": null, "reflectance_percent": {"450 nm": 44, "550 nm": 53, "633 nm": 58, "650 nm": 59}, "permittivity_at_633_nm": {"ε1": -5.8, "ε2": 18}, "interband_ε2": {"0.5 eV": 49, "0.75 eV": 40, "1 eV": 30, "1.25 eV": 29, "1.5 eV": 32, "2 eV": 17, "3 eV": 10, "5 eV": 7.2}, "plasmonic_quality_−ε1/ε2_at_633_nm": 0.32, "colour_CIELAB": {"L*": 78, "a*": 0, "b*": 9, "C*": 9}, "sunlight_absorbed_by_an_opaque_piece_percent": 42, "daylight_through_a_10_nm_film_percent": 30, "width_of_hyperbolic_range_eV": 0.0, "absorption_of_a_small_sphere_in_water_um2_per_um3": {"400 to 700 nm": 20, "700 to 1350 nm": 4.8}, "mean_interband_ε2_from_800_to_2500_nm": 34}, "structure": {"cell": {"a": 8.466, "b": 3.899, "c": 6.276}, "sites": [["Mg", "2a", 0, 0, 0], ["Mg", "2f", 0.25, 0.5, 0.3781], ["Ni", "2e", 0.25, 0, 0.7247], ["Ni", "4j", 0.0576, 0.5, 0.6881], ["Ge", "2c", 0, 0, 0.5], ["Ge", "2f", 0.25, 0.5, 0.9564]], "relaxed_in": "r²SCAN", "starting_structure": "a guess, made by putting other elements into another crystal's structure, and relaxing or resizing it with learned potentials"}, "ground_state": {"method": "r²SCAN", "program": "dft", "energy_above_hull_meV_per_atom": 36, "magnetic_order": "none"}, "notes_on_the_results": {"notes": ["The free electrons' plasma energy is 3.43 eV (3.6 along a, 4.0 along b and 2.4 along c). The plasmon is given for light polarised along b, where the crystal conducts best. That polarisation's ε₁ first rises through zero at 2.62 eV, but with an ε₂ of 9.7 that is too damped to count as a plasmon. The lowest zero that is sharp, or has little loss, is the plasmon at 16.48 eV.", "For light polarised along b, the ε₂ of the transitions between bands is already over 1 at 0.3 eV, the lowest energy that is looked at, so no onset is given. A clear window, in which it stays under 1 just above the plasmon, is looked for only where the plasmon lies under 5 eV.", "At 633 nm, by axis, ε is −5.6 + 18i along a, −3.0 + 13i along b and −8.8 + 22i along c. Depending on the polarisation, it reflects 59% along a, 52% along b and 64% along c, a contrast of 12 points.", "The absorption of a small sphere of it in water has no strong, clear peak between 0.5 and 5 eV, but rises to 63 μm² per μm³ by 5 eV. The sphere's plasmon needs ε₁ near −3.5 and a small ε₂.", "From 0.37 eV to 1.52 eV, ε₁ is negative for one polarisation and positive for another, and that is the widest of several such stretches. But to count as hyperbolic it has to be larger in size than ε₂ in both, and no such range is 0.05 eV wide. Within that stretch it comes nearest at 1.12 eV, where ε is 14 + 26i along a, −19 + 27i along b and 11 + 35i along c."]}, "run_times": {"this_property": ["r²SCAN single point with independent-particle optics (14 atoms, 288 k-points, 144-point k-mesh for the optics, 198 bands, k·p interpolation between the k-points): 3.7 min on 4 vCPUs (Intel Xeon)."]}}